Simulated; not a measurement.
{"material": "amorphous SiO₂/largely crystalline HfO₂ with an oxide layer of 75% V and 25% Ta", "family": "dipole layers between amorphous silica and largely crystalline hafnia", "design": {"dopant": "Ta", "codopant": "V", "share": 75}, "added_cations_1e14_per_cm2": {"Ta": 1.81, "V": 5.44}, "method": "Learned potentials made this structure. NEP89 quenched the two films, and PET-MAD relaxed them, and then, with every mass set to 25 u, melted the middle of the stack at 5000 K, held it at 3200 K for 4.5 ps, cooled it to 1400 K in 9 ps and then to 100 K, and relaxed it. r²SCAN at 500 eV (PAW, Γ point, dipole correction) then relaxed it for up to 12 steps, towards 0.12 eV/Å. Atoms tagged 0 stayed where the potentials put them, and those tagged 2 moved as one body. The undoped stacks' and crystalline oxides' values were calculated beforehand in the DFT code, with the same PAW files. A threshold shift is the vacuum step of a blank, which is the same stack with a layer of HfO₂, less this stack's.", "check_against_measurements": "This method missed its check: for six elements, differences between mean shifts were 0.32 V off, where 0.25 was allowed and predicting no change gives 0.44. That supports a large change's direction, and not its size. The other quantities are unchecked. No measured shift was compared for V.", "limits": "There is no silicon channel, gate metal or fixed charge, and the layer was put at the interface by hand. The potentials have no explicit long-range electrostatics. PET-MAD's energies favour large dipoles more than r²SCAN's do, so it probably exaggerates differences between layers. The slab's free faces can set its gap. The melt's height is fixed by an assumed volume for each oxide, which the added thickness mostly repeats.", "note": "This is one small glass. Its step scatters from glass to glass by 0.6 to 1.2 V, depending on the layer, so only the mean of many is a prediction. A state's shares are as the DFT code divides it among the atoms, and another division would give other shares.", "zero_of_the_shifts": "The blank only adds HfO₂ to HfO₂, which should shift nothing, yet its vacuum step lies 0.26 ± 0.05 V from that of the stack with no layer, for an unknown cause. So the zero of these shifts is unsure by about that much, and those from the blank were mostly more negative than the measured ones.", "threshold_shift_of_all_cells_V": {"mean": -0.383, "standard_error": 0.068, "cells": 124, "mean_from_the_stack_with_no_layer": -0.123}, "r2SCAN": {"vacuum_step_hafnia_less_silica_eV": -0.676, "slab_gap_eV": 2.367, "highest_filled_state_shares": {"Si": 0.0, "O": 0.94, "Hf": 0.06, "Ta": 0.0, "V": 0.0}, "lowest_empty_state_shares": {"Si": 0.0, "O": 0.26, "Hf": 0.01, "Ta": 0.03, "V": 0.7}, "threshold_shift_V": -0.175, "largest_force_left_eV_per_angstrom": 0.11, "dopants": {"Ta": {"effective_coordination_number": 5.22, "oxygen_bond_angstrom": 1.96, "share_of_its_oxygens_on_Si": 0.0, "share_of_its_oxygens_on_Hf": 0.83}, "V": {"effective_coordination_number": 3.75, "oxygen_bond_angstrom": 1.709, "share_of_its_oxygens_on_Si": 0.0, "share_of_its_oxygens_on_Hf": 0.45}}, "Si_O_Si_bridges": 48, "oxygens_on_one_Si": 0, "O_O_bonds": 0}, "structure_from_the_learned_potentials": {"cell_angstrom": [10.5, 10.5, 30.0], "elements": "Si O Si O O O O O O Si O O O O Si Si O Si O Si O O O O Si O Si Si O O Si O O Si Si Si O O O Si O Si O O O Si Si Si Si O O O O O O O O O O O Si Si O O Si O O Si O O O O O O O Hf Hf O O Hf O O O Hf O O Hf O Hf O O Hf O Hf O O Hf Hf O O Hf O O Hf O O O O Hf Hf Hf O O O O O Hf O Hf O O O O O O O O Hf Hf O O O Hf Hf Hf O O O O O O Hf Hf O Ta O O Ta V O O O O O V O O O O V O O O O O O V O O V O V", "tags": "0001010000110101000111100111100111110110010100100001100100011101111000111121211111212121212121111122121121212222111221222221121112212212122212221111111111111111111111111111", "positions_angstrom": [[9.522, 5.212, 6.476], [1.116, 10.161, 7.687], [8.882, 2.516, 6.469], [1.486, 9.876, 11.749], [2.77, 6.05, 5.644], [8.175, 2.93, 12.461], [8.828, 3.955, 5.692], [6.67, 3.954, 9.042], [2.35, 8.626, 5.762], [1.227, 9.735, 6.097], [0.378, 7.544, 12.522], [9.12, 5.502, 12.515], [7.623, 1.512, 6.202], [4.563, 8.315, 10.11], [9.323, 7.994, 6.416], [3.375, 4.428, 9.22], [2.025, 3.406, 5.381], [4.542, 7.228, 8.927], [2.175, 1.933, 7.432], [2.642, 0.402, 11.246], [8.571, 1.185, 10.565], [0.737, 1.856, 9.586], [2.309, 1.953, 11.686], [5.944, 7.46, 8.108], [6.15, 8.318, 6.728], [4.03, 10.303, 11.812], [9.384, 7.052, 12.074], [10.256, 8.026, 9.479], [2.778, 0.357, 9.618], [8.635, 5.38, 7.844], [1.447, 2.0, 5.975], [7.371, 9.358, 10.527], [6.178, 2.081, 10.968], [7.203, 9.2, 12.148], [9.189, 4.036, 11.826], [1.294, 2.869, 10.743], [1.71, 0.561, 5.254], [4.264, 3.122, 9.544], [5.756, 8.533, 12.475], [3.375, 7.465, 6.212], [9.518, 6.581, 5.634], [7.528, 1.611, 11.747], [7.717, 8.217, 6.308], [4.226, 5.766, 9.573], [3.365, 7.484, 7.837], [2.111, 4.739, 6.357], [1.543, 8.244, 11.645], [8.258, 4.146, 8.819], [6.875, 0.624, 7.368], [3.033, 4.495, 7.653], [9.944, 7.774, 7.922], [7.311, 0.27, 12.674], [0.976, 1.319, 14.165], [5.924, 9.937, 6.82], [8.842, 2.826, 8.067], [9.906, 9.572, 9.824], [4.935, 7.755, 5.757], [0.576, 4.932, 6.856], [10.242, 9.147, 5.728], [1.273, 7.826, 10.067], [8.474, 10.285, 9.764], [5.793, 2.657, 9.497], [5.98, 1.523, 8.361], [9.316, 7.096, 10.438], [4.376, 8.71, 11.658], [8.97, 4.249, 10.248], [8.322, 8.14, 12.683], [1.67, 0.915, 8.584], [10.326, 1.927, 6.097], [8.086, 10.448, 8.214], [2.009, 4.161, 10.081], [3.058, 7.84, 12.147], [3.48, 6.721, 14.842], [5.899, 0.241, 16.928], [1.377, 4.666, 24.742], [1.398, 5.183, 19.398], [8.382, 6.111, 23.211], [8.338, 3.606, 20.595], [1.218, 0.075, 17.069], [9.975, 7.597, 20.665], [1.34, 6.624, 21.044], [1.394, 3.716, 20.824], [6.625, 2.275, 22.736], [10.158, 2.523, 20.59], [1.37, 2.223, 24.679], [8.252, 8.84, 20.847], [3.126, 3.518, 24.318], [6.63, 6.219, 19.087], [6.627, 3.525, 24.322], [1.603, 2.617, 16.129], [4.88, 9.917, 24.738], [3.187, 2.414, 20.594], [10.124, 7.518, 22.721], [3.319, 7.79, 20.637], [8.399, 1.109, 21.112], [10.075, 6.27, 19.161], [8.546, 10.3, 19.469], [3.129, 3.636, 16.912], [6.63, 10.245, 22.925], [8.383, 9.923, 24.736], [6.563, 2.376, 20.598], [3.13, 4.989, 22.926], [3.168, 6.354, 19.242], [6.579, 7.708, 20.57], [10.126, 10.244, 22.914], [2.76, 1.372, 18.918], [3.125, 2.268, 22.73], [10.265, 3.751, 18.864], [4.88, 0.86, 23.216], [10.13, 8.772, 24.304], [1.378, 0.857, 23.203], [10.119, 2.272, 22.724], [10.445, 9.303, 19.778], [1.376, 4.919, 17.281], [8.341, 6.3, 21.044], [8.378, 2.23, 24.688], [4.88, 6.108, 23.215], [4.941, 6.31, 21.079], [3.131, 8.77, 24.308], [6.64, 7.523, 22.729], [3.133, 7.517, 22.726], [3.132, 10.241, 22.918], [4.874, 4.669, 24.746], [2.442, 9.156, 19.511], [9.833, 7.505, 16.116], [1.379, 7.475, 24.674], [4.869, 1.221, 21.077], [1.45, 3.281, 14.051], [8.358, 5.046, 19.174], [8.39, 7.479, 24.686], [6.629, 4.996, 22.932], [1.384, 1.082, 21.019], [8.378, 0.864, 23.21], [1.379, 6.103, 23.207], [4.876, 5.111, 19.353], [4.873, 2.226, 24.692], [4.906, 3.679, 20.766], [4.885, 7.476, 24.684], [8.379, 4.674, 24.743], [10.129, 4.99, 22.922], [4.977, 8.819, 20.656], [6.635, 8.773, 24.314], [10.125, 3.519, 24.314], [1.381, 9.917, 24.729], [10.262, 3.916, 16.744], [2.033, 4.916, 12.841], [4.653, 2.422, 17.012], [1.382, 0.11, 19.043], [9.064, 8.893, 16.075], [0.197, 3.323, 11.903], [9.906, 10.089, 15.052], [6.891, 8.956, 18.728], [7.283, 8.696, 15.832], [9.754, 2.007, 16.423], [3.471, 5.383, 13.62], [6.44, 3.624, 18.735], [10.468, 4.23, 14.866], [4.791, 8.176, 16.982], [3.142, 3.869, 18.964], [6.289, 2.148, 17.495], [3.292, 3.968, 14.778], [7.055, 1.215, 18.96], [8.72, 4.819, 17.149], [4.448, 5.258, 17.156], [4.735, 5.255, 12.674], [6.074, 6.33, 15.328], [4.724, 6.63, 16.073], [7.224, 2.517, 16.297], [9.061, 9.671, 17.564], [0.373, 0.886, 15.746], [10.129, 1.157, 19.115], [6.234, 9.159, 17.147]]}, "structure_after_r2SCAN": {"cell_angstrom": [10.5, 10.5, 30.0], "elements": "Si O Si O O O O O O Si O O O O Si Si O Si O Si O O O O Si O Si Si O O Si O O Si Si Si O O O Si O Si O O O Si Si Si Si O O O O O O O O O O O Si Si O O Si O O Si O O O O O O O Hf Hf O O Hf O O O Hf O O Hf O Hf O O Hf O Hf O O Hf Hf O O Hf O O Hf O O O O Hf Hf Hf O O O O O Hf O Hf O O O O O O O O Hf Hf O O O Hf Hf Hf O O O O O O Hf Hf O Ta O O Ta V O O O O O V O O O O V O O O O O O V O O V O V", "tags": "0001010000110101000111100111100111110110010100100001100100011101111000111121211111212121212121111122121121212222111221222221121112212212122212221111111111111111111111111111", "positions_angstrom": [[9.522, 5.212, 6.476], [1.116, 10.161, 7.687], [8.882, 2.516, 6.469], [1.506, 9.883, 11.716], [2.77, 6.05, 5.644], [8.21, 2.923, 12.463], [8.828, 3.955, 5.692], [6.67, 3.954, 9.042], [2.35, 8.626, 5.762], [1.227, 9.735, 6.097], [0.407, 7.545, 12.5], [9.15, 5.505, 12.51], [7.623, 1.512, 6.202], [4.579, 8.336, 10.089], [9.323, 7.994, 6.416], [3.382, 4.429, 9.212], [2.025, 3.406, 5.381], [4.542, 7.228, 8.927], [2.175, 1.933, 7.432], [2.66, 0.414, 11.232], [8.579, 1.186, 10.556], [0.722, 1.84, 9.574], [2.337, 1.983, 11.638], [5.944, 7.46, 8.108], [6.15, 8.318, 6.728], [4.053, 10.326, 11.79], [9.41, 7.05, 12.064], [10.268, 8.026, 9.477], [2.793, 0.374, 9.604], [8.635, 5.38, 7.844], [1.447, 2.0, 5.975], [7.379, 9.36, 10.523], [6.196, 2.083, 10.969], [7.225, 9.2, 12.144], [9.211, 4.038, 11.827], [1.293, 2.878, 10.698], [1.71, 0.561, 5.254], [4.27, 3.126, 9.546], [5.772, 8.542, 12.461], [3.375, 7.465, 6.212], [9.518, 6.581, 5.634], [7.548, 1.613, 11.747], [7.717, 8.217, 6.308], [4.22, 5.773, 9.575], [3.365, 7.484, 7.837], [2.111, 4.739, 6.357], [1.569, 8.251, 11.625], [8.258, 4.146, 8.819], [6.875, 0.624, 7.368], [3.033, 4.495, 7.653], [9.944, 7.774, 7.922], [7.333, 0.268, 12.671], [1.299, 1.262, 14.023], [5.924, 9.937, 6.82], [8.842, 2.826, 8.067], [9.914, 9.572, 9.82], [4.935, 7.755, 5.757], [0.576, 4.932, 6.856], [10.242, 9.147, 5.728], [1.29, 7.834, 10.049], [8.482, 10.284, 9.762], [5.8, 2.657, 9.501], [5.98, 1.523, 8.361], [9.337, 7.09, 10.43], [4.397, 8.733, 11.639], [8.971, 4.244, 10.248], [8.352, 8.144, 12.663], [1.67, 0.915, 8.584], [10.326, 1.927, 6.097], [8.086, 10.448, 8.214], [1.986, 4.161, 10.014], [3.086, 7.855, 12.112], [3.844, 6.637, 14.572], [6.218, 0.207, 16.679], [1.658, 4.658, 24.538], [1.691, 5.17, 19.196], [8.664, 6.103, 23.008], [8.618, 3.589, 20.378], [1.511, 0.04, 16.91], [10.262, 7.58, 20.464], [1.628, 6.605, 20.834], [1.68, 3.701, 20.626], [6.907, 2.268, 22.532], [10.434, 2.51, 20.391], [1.652, 2.215, 24.475], [8.53, 8.818, 20.632], [3.407, 3.51, 24.114], [6.918, 6.189, 18.877], [6.908, 3.517, 24.119], [1.869, 2.585, 15.976], [5.162, 9.909, 24.535], [3.486, 2.412, 20.399], [10.405, 7.51, 22.517], [3.611, 7.759, 20.436], [8.681, 1.097, 20.902], [10.364, 6.254, 18.956], [8.836, 10.281, 19.27], [3.417, 3.586, 16.735], [6.912, 10.237, 22.721], [8.664, 9.915, 24.532], [6.843, 2.352, 20.388], [3.412, 4.981, 22.723], [3.458, 6.336, 19.025], [6.857, 7.691, 20.362], [10.408, 10.236, 22.711], [3.061, 1.358, 18.722], [3.406, 2.26, 22.527], [10.561, 3.725, 18.669], [5.162, 0.852, 23.012], [10.412, 8.764, 24.101], [1.659, 0.849, 23.0], [10.4, 2.264, 22.521], [10.723, 9.292, 19.593], [1.658, 4.895, 17.08], [8.629, 6.285, 20.834], [8.66, 2.222, 24.484], [5.162, 6.1, 23.011], [5.224, 6.293, 20.867], [3.413, 8.763, 24.105], [6.922, 7.516, 22.526], [3.415, 7.509, 22.522], [3.414, 10.233, 22.714], [5.156, 4.661, 24.543], [2.725, 9.126, 19.324], [10.189, 7.473, 15.976], [1.661, 7.467, 24.47], [5.156, 1.212, 20.865], [1.714, 3.222, 13.898], [8.65, 5.043, 18.978], [8.671, 7.472, 24.483], [6.911, 4.988, 22.729], [1.669, 1.056, 20.813], [8.659, 0.856, 23.006], [1.661, 6.095, 23.004], [5.166, 5.095, 19.141], [5.154, 2.218, 24.488], [5.196, 3.673, 20.566], [5.167, 7.468, 24.481], [8.661, 4.666, 24.539], [10.41, 4.982, 22.718], [5.261, 8.796, 20.447], [6.917, 8.765, 24.111], [10.407, 3.512, 24.11], [1.662, 9.909, 24.525], [10.543, 3.883, 16.572], [2.306, 4.83, 12.661], [4.94, 2.374, 16.788], [1.683, 0.098, 18.896], [9.394, 8.846, 15.884], [0.228, 3.34, 11.864], [10.237, 10.03, 14.864], [7.161, 8.905, 18.503], [7.623, 8.638, 15.584], [10.036, 1.956, 16.259], [3.773, 5.254, 13.423], [6.698, 3.574, 18.52], [10.735, 4.192, 14.689], [5.152, 8.126, 16.69], [3.428, 3.85, 18.772], [6.573, 2.106, 17.288], [3.583, 3.882, 14.6], [7.334, 1.18, 18.749], [8.998, 4.793, 16.957], [4.734, 5.224, 16.947], [5.017, 5.088, 12.447], [6.432, 6.233, 15.133], [5.065, 6.563, 15.836], [7.523, 2.5, 16.103], [9.318, 9.663, 17.356], [0.67, 0.84, 15.603], [10.415, 1.143, 18.919], [6.579, 9.127, 16.899]]}, "run_times": ["melt and quench of 2 cells with the learned potential PET-MAD, 64 runs (172 atoms): 4,335 to 5,712 s each on 4 vCPUs (AMD EPYC).", "r²SCAN relaxation, 128 runs (172 atoms): 114 to 1,247 s each on 16 vCPUs (AMD EPYC, Intel Xeon).", "HSE06 single point, 4 runs (172 atoms): 740 to 2,369 s each on 16 vCPUs (AMD EPYC, Intel Xeon)."]}